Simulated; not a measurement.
{"formula": "K2CaMgF6", "space_group": "P4/mmm", "property": "band gap", "method": {"name": "HSE06, without phonons or spin–orbit coupling, but for the values that name the coupling", "program": "dft"}, "values": {"band_gap_eV": 8.71, "gap_type": "indirect", "valence_top_at": "Z", "conduction_bottom_at": "Γ", "least_direct_gap_eV": 8.9, "least_direct_gap_at": "Γ", "band_gap_with_spin_orbit_eV": 8.69}, "structure": {"cell": {"a": 5.897, "c": 4.265}, "sites": [["K", "2e", 0, 0.5, 0.5], ["Ca", "1a", 0, 0, 0], ["Mg", "1c", 0.5, 0.5, 0], ["F", "1b", 0, 0, 0.5], ["F", "1d", 0.5, 0.5, 0.5], ["F", "4j", 0.2653, 0.2653, 0]], "relaxed_in": "r²SCAN", "starting_structure": "a calculated one, made by putting other elements into a structure from the Materials Project or the Crystallography Open Database and relaxing it with the learned potential PET-OMat"}, "ground_state": {"method": "r²SCAN", "program": "dft", "energy_above_hull_meV_per_atom": 32, "band_gap_eV": 7.44, "magnetic_order": "none"}, "notes_on_the_results": {"notes": ["The gap with spin–orbit coupling is HSE06's, less the 0.02 eV that the coupling takes from the gap in r²SCAN on this structure."], "on_the_method": {"known_error": "In our tests on 19 halides to which it gave over 6 eV, HSE06 was 2 eV narrower than the measured gap on average."}}, "run_times": {"this_property": ["HSE06 single point with band energies (10 atoms, 54 k-points, bands at 4 k-points): 14 s on 16 vCPUs (Intel Xeon).", "r²SCAN+SOC single point with band energies (10 atoms, 72 k-points, with a search for the band edges over many further k-points): 8 s on 16 vCPUs (Intel Xeon).", "Together these used 5.9 vCPU-minutes.", "Of these, the runs added for a study of the band edges with spin–orbit coupling (methods run: r²SCAN+SOC) used 2.1 vCPU-minutes.", "A calculation may also rest on runs that weren't added for it."]}}